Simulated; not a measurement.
{"formula": "Sr3Ga2Ge4", "space_group": "C2/m", "property": "electric field gradients and quadrupole couplings", "method": {"name": "r²SCAN", "program": "dft", "known_error": "In our tests on 74 crystals, 83 quadrupole couplings of various elements lay typically 10% from the measured ones, and within 25% four times in five, though small ones can be far off."}, "notes": ["The gradients are for atoms at rest. Vzz is the tensor's principal value of largest size. A coupling is the size of eQVzz/h, for the isotope's tabulated quadrupole moment Q (Stone, IAEA, INDC(NDS)-0833, 2021). A site's number counts its element's sites in the structure's order."], "caution": "Some of these results are doubtful; see the notes after them.", "structure": {"cell": {"a": 12.271, "b": 4.199, "c": 8.788, "beta": 92.03}, "sites": [["Sr", "2a", 0, 0, 0], ["Sr", "4i", 0.3348, 0, 0.3346], ["Ga", "4i", 0.4132, 0, 0.7459], ["Ge", "4i", 0.0778, 0, 0.4091], ["Ge", "4i", 0.2516, 0, 0.916]], "relaxed_in": "r²SCAN", "starting_structure": "a calculated one from the Alexandria database"}, "values": {"sites": {"Sr1": {"Vzz_1e21_V_per_m2": 2.08, "asymmetry": 0.11, "isotope": "87Sr", "quadrupole_coupling_size_MHz": 15.3, "highest_NQR_line_MHz": 2.55}, "Sr2": {"Vzz_1e21_V_per_m2": 1.71, "asymmetry": 0.27, "isotope": "87Sr", "quadrupole_coupling_size_MHz": 12.6, "highest_NQR_line_MHz": 2.09}, "Ga": {"Vzz_1e21_V_per_m2": 1.19, "asymmetry": 0.23, "Vzz_axis": "at 75° to its shortest bond (to Ge)", "isotope": "69Ga", "quadrupole_coupling_size_MHz": 4.93, "highest_NQR_line_MHz": 2.49}, "Ge1": {"Vzz_1e21_V_per_m2": 4.86, "asymmetry": 0.02, "isotope": "73Ge", "quadrupole_coupling_size_MHz": 23.0, "highest_NQR_line_MHz": 3.84}, "Ge2": {"Vzz_1e21_V_per_m2": 5.98, "asymmetry": 0.99, "isotope": "73Ge", "quadrupole_coupling_size_MHz": 28.3, "highest_NQR_line_MHz": 4.32}}}, "ground_state": {"method": "r²SCAN", "program": "dft", "energy_above_hull_meV_per_atom": 27, "magnetic_order": "none"}, "notes_on_the_results": {"notes": ["By Löwdin's projections, Ga's p orbital along the axis of Vzz holds 0.81 electrons, and the two across it 0.70 each on average. These counts move charge from anions to cations, so they compare only between sites with like neighbours, and to about 0.03 electron. In our tests an imbalance of under 0.2 electron followed the gradient poorly.", "At Sr1, Sr2, Ge1 and Ge2, a coarser mesh of k-points may change the gradient by up to a quarter, or by 0.04 × 10²¹ V/m² where it is small.", "Where the asymmetry is near 1, Vzz's sign and axis say little.", "The remaining notes are on the crystal's structure and ground state.", "The crystal's relaxation moved far from the starting structure."]}, "run_times": {"this_property": ["r²SCAN single point with electric field gradients, 2 runs (9 atoms): 13 s (810 k-points) and 26 s (1,764 k-points) on 16 vCPUs (AMD EPYC).", "r²SCAN single point (9 atoms, 384 k-points): 9 s on 16 vCPUs (AMD EPYC).", "Together these used 13 vCPU-minutes."]}}